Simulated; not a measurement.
{"formula": "FeCoAs", "space_group": "P-62m", "property": "phonon spectrum", "method": {"name": "harmonic phonons by finite displacements in r²SCAN", "program": "The DFT code for the forces and phonopy 4.13 for the interpolation, with our own scripts for the force constants and sums", "known_error": "In our tests on crystals that r²SCAN makes magnetic metals, the highest optical frequency at Γ, without any longitudinal shift, was typically 4% from the measured one and at worst 19% (12 crystals), but it gave a stable ferromagnet (hcp Co) a large imaginary mode in two programs."}, "notes": ["The force constants are from frozen waves at 6 distinct wavevectors, on a superlattice that is at least 12 Å across.", "The electrons are smeared by 0.15 eV, which weakens any anomaly that comes from the Fermi surface.", "The sums over the modes are given whether or not the crystal survives to each temperature, and leave out anharmonicity, thermal expansion, the electrons' part and the spins' part.", "The k-points can move a metal's low modes far: in our tests a denser mesh raised one by half in one metal, and made a large imaginary one real in another.", "An instability that the Fermi surface causes between the calculated wavevectors could be missed, as could a weak one to a uniform strain.", "The Debye temperature is that of a Debye spectrum with the same mean frequency, and can lie far from the usual one, which rests on the sound waves.", "The dispersion's lines are in the reciprocal axes of the conventional cell, and run from Γ up to the wave that doubles the primitive cell. A point with * is interpolated, which is least sure for the lowest branches, and can make a real mode imaginary.", "The remaining notes are on the crystal's structure and ground state.", "r²SCAN puts the magnetic metals Cr, Fe and Co too low in energy beside many of their compounds, so one that has been made can seem unstable, most of all where that element is among its competing phases.", "r²SCAN can give a metal moments that are too large, or that the real one lacks, and can choose the wrong order."], "caution": "Some of these results are doubtful; see the notes after them.", "values": {"has_imaginary_modes": false, "highest_frequency_cm-1": 334, "optical_frequencies_at_gamma_cm-1": [40, 113, 113, 139, 148, 148, 165, 166, 166, 177, 177, 179, 184, 184, 229, 235, 255, 255, 272, 290, 290, 299, 306, 306], "frequencies_at_zone_boundary_cm-1": {"A": [35, 110, 110, 110, 110, 141, 141, 147, 157, 157, 160, 160, 183, 192, 195, 195, 222, 222, 227, 232, 257, 257, 288, 288, 314, 314, 322], "M": [72, 77, 82, 93, 110, 118, 132, 143, 151, 160, 161, 168, 174, 177, 190, 194, 205, 211, 225, 228, 247, 260, 295, 296, 298, 301, 316], "L": [75, 77, 104, 118, 129, 138, 142, 145, 150, 153, 158, 159, 175, 185, 189, 206, 215, 218, 235, 248, 260, 260, 277, 292, 296, 302, 332]}, "dispersion_cm-1": {"(ζ, 0, 0)": {"ζ = 0": [0, 0, 0, 40, 113, 113, 139, 148, 148, 165, 166, 166, 177, 177, 179, 184, 184, 229, 235, 255, 255, 272, 290, 290, 299, 306, 306], "ζ = 1/4*": [46, 47, 77, 80, 100, 115, 135, 143, 150, 155, 163, 171, 172, 179, 181, 190, 199, 229, 231, 240, 250, 259, 292, 297, 302, 303, 308], "ζ = 1/2": [72, 77, 82, 93, 110, 118, 132, 143, 151, 160, 161, 168, 174, 177, 190, 194, 205, 211, 225, 228, 247, 260, 295, 296, 298, 301, 316]}, "(ζ, ζ, 0)": {"ζ = 0": [0, 0, 0, 40, 113, 113, 139, 148, 148, 165, 166, 166, 177, 177, 179, 184, 184, 229, 235, 255, 255, 272, 290, 290, 299, 306, 306], "ζ = 1/3*": [85, 86, 86, 87, 108, 108, 136, 136, 160, 164, 164, 175, 175, 176, 188, 188, 214, 214, 219, 219, 253, 253, 295, 298, 298, 298, 318], "ζ = 1/2": [72, 77, 82, 93, 110, 118, 132, 143, 151, 160, 161, 168, 174, 177, 190, 194, 205, 211, 225, 228, 247, 260, 295, 296, 298, 301, 316]}, "(0, 0, ζ)": {"ζ = 0": [0, 0, 0, 40, 113, 113, 139, 148, 148, 165, 166, 166, 177, 177, 179, 184, 184, 229, 235, 255, 255, 272, 290, 290, 299, 306, 306], "ζ = 1/4": [64, 64, 87, 118, 121, 121, 133, 149, 149, 162, 162, 166, 166, 185, 191, 191, 205, 228, 231, 257, 257, 259, 289, 289, 310, 310, 311], "ζ = 1/2": [35, 110, 110, 110, 110, 141, 141, 147, 157, 157, 160, 160, 183, 192, 195, 195, 222, 222, 227, 232, 257, 257, 288, 288, 314, 314, 322]}}, "density_of_states": {"bin_width_cm-1": 20, "percent_of_modes": [0, 0, 1, 4, 5, 8, 5, 14, 12, 9, 6, 7, 9, 1, 10, 6, 2]}, "mean_frequency_cm-1": 191, "mean_frequency_by_element_cm-1": {"Fe": 162, "Co": 208, "As": 203}, "debye_temperature_of_the_mean_frequency_K": 367, "widest_gap_cm-1": 0, "zero_point_energy_meV_per_atom": 35.6, "vibrational_free_energy_meV_per_atom": {"50 K": 35, "100 K": 33, "200 K": 17, "298 K": -9, "600 K": -132, "1000 K": -354}, "vibrational_entropy_J_per_K_mol_atoms": {"50 K": 2.1, "100 K": 8.7, "200 K": 21.1, "298 K": 30.0, "600 K": 46.7, "1000 K": 59.3}, "isochoric_heat_capacity_J_per_K_mol_atoms": {"50 K": 5.3, "100 K": 14.0, "200 K": 21.1, "298 K": 23.1, "600 K": 24.5, "1000 K": 24.8}, "isochoric_specific_heat_at_298_K_J_per_g_K": 0.365, "mean_on_site_force_constant_N_per_m": {"Fe": 95, "Co": 169, "As": 211}, "rms_displacement_along_one_axis_at_298_K_Å": {"Fe": 0.088, "Co": 0.073, "As": 0.072}, "rms_displacement_along_one_axis_at_0_K_Å": {"Fe": 0.046, "Co": 0.04, "As": 0.037}, "rms_displacement_by_axis_at_298_K_Å": {"Fe": {"c": 0.076, "perpendicular to c": 0.094}, "Co": {"c": 0.083, "perpendicular to c": 0.067}, "As": {"c": 0.075, "perpendicular to c": 0.07}}}, "structure": {"cell": {"a": 6.006, "c": 3.59}, "sites": [["Fe", "3f", 0.4054, 0, 0], ["Co", "3g", 0.7468, 0, 0.5], ["As", "1a", 0, 0, 0], ["As", "2d", "1/3", "2/3", 0.5]], "relaxed_in": "r²SCAN", "starting_structure": "a calculated one from the Open Quantum Materials Database"}, "ground_state": {"method": "r²SCAN", "program": "dft", "energy_above_hull_meV_per_atom": 201, "magnetic_order": "antiferromagnetic"}, "notes_on_the_results": {"notes": ["Those differ slightly, which adds to the error of any difference between the runs, and can by itself fail a check.", "The zone's boundary is listed only where a wave doubles the cell. The softest mode there has 67% of its kinetic energy on Fe and 33% on As. Fe moves furthest.", "The spectrum has no gap wider than 6 cm⁻¹.", "It's calculated as a metal, without LO–TO splitting, so if the real crystal has a gap, the top of each band of modes may be too low.", "The forces are those of its calculated antiferromagnetic order at 0 K."]}, "run_times": {"this_property": ["r²SCAN single point, 20 runs (spin-polarised): from 67 s (18 atoms, 8×8×8 k-mesh) to 13 min (36 atoms, 256 k-points) on 16 vCPUs, summing to 2.2 h.", "r²SCAN single point, 20 runs (36 atoms, 256 k-points, spin-polarised): 49 min to 2.2 h each on 16 vCPUs, summing to 29 h.", "phonopy, phonon spectrum and thermal properties from given force constants (9 atoms): 2 s on 4 vCPUs (Intel Xeon).", "phonopy, phonon density of states from given force constants (9 atoms): 1 s on 4 vCPUs (Intel Xeon).", "phonopy, phonon dispersion from given force constants (9 atoms): 1 s on 4 vCPUs (Intel Xeon).", "Together these used 501 vCPU-hours."]}}